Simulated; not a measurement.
{"formula": "Nb3Ga2", "space_group": "P4/mbm", "property": "surface energy and work function", "of": {"face": "(2 1 1)", "termination": "half a plane of Nb, with Nb at 0.75 Å and 2 Ga at 0.87 Å beneath it as cut"}, "method": {"name": "r²SCAN on a slab", "program": "dft", "known_error": "In our r²SCAN tests, work functions were 0.2 eV too low on average and up to 0.7 (37 faces of 16 crystals), and five elements' mean surface energies within 21% of measurement; compounds' are untested."}, "notes": ["The surface stress is rough: in our test on one face of a metal, it went from 0.8 to 1.9 N/m with the mesh and the thickness.", "The cut leaves half of one plane on each side, and a face that ends in a whole plane can have very different values.", "The cut breaks 22.2 Nb–Ga (2.62 to 2.74 Å), 18.0 Nb–Nb (3.09 to 3.51 Å) and 1.4 Ga–Ga (2.45 Å) bonds per nm², for the two new faces together.", "The slab is bare and stoichiometric. A learned potential (PET-OMat) chose its cut and starting positions, from which r²SCAN relaxed it. A reconstruction may have been missed, and no other thickness was tried."], "values": {"surface_energy_J_per_m2": 2.27, "work_function_eV": 4.35, "tensile_surface_stress_averaged_over_directions_N_per_m": 2.3, "outer_atoms_move_out_from_slab_middle_A": {"Nb": -0.48}}, "structure": {"cell": {"a": 6.904, "c": 3.511}, "sites": [["Nb", "2a", 0, 0, 0], ["Nb", "4h", 0.1758, 0.6758, 0.5], ["Ga", "4g", 0.3746, 0.8746, 0]], "relaxed_in": "r²SCAN", "starting_structure": "a measured one from the Crystallography Open Database", "slab": {"atoms": 100, "thickness_A": 11.6, "surface_cell": {"a": 9.85, "b": 15.44, "gamma": 108.3}}}, "ground_state": {"method": "r²SCAN", "program": "dft", "energy_above_hull_meV_per_atom": 0, "magnetic_order": "none"}, "notes_on_the_results": {"notes": ["Relaxing forms new Nb–Nb bonds of 2.69 Å in place of severed ones.", "Another cut of this face gives 2.29 J/m², as the mean of its two sides."]}, "run_times": {"this_property": ["The learned potential PET-OMat, first guess at the structure, which DFT may not use (10 atoms): 9 s on 4 vCPUs (AMD EPYC).", "The learned potential PET-OMat, screening and relaxations of candidate slabs, 3 runs (at most 112 atoms): from 26 s (1 face) to 3.9 min (11 faces) on 16 vCPUs, summing to 5.3 min.", "r²SCAN relaxation in a fixed cell, 6 runs (cell with vacuum): from 41 s (40 atoms, 33 k-points, 6 steps) to 5.4 min (100 atoms, 12 k-points, 7 steps) on 16 vCPUs (AMD EPYC), summing to 11 min.", "r²SCAN single point, 11 runs: from 18 s (10 atoms, 1,280 k-points) to 3.2 min (100 atoms, 24 k-points, cell with vacuum) on 16 vCPUs (AMD EPYC), summing to 12 min.", "Together these used 7.5 vCPU-hours.", "These runs were for 6 cuts of its faces together."]}}